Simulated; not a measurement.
{"property": "adsorption energy", "adsorbate": "GaMe3", "adsorbate_name": "trimethylgallium", "adsorbate_formula": "C3H9Ga", "surface": "dried amorphous SiO₂, with strained, exposed Si and 1.4 free OH per nm²", "series": ["Adsorption of the compounds MMe3 on dried amorphous SiO₂, with strained, exposed Si and 1.4 free OH per nm², changing the central atom M", "Adsorption of GaMe3 on amorphous SiO₂, changing how the surface is ended"], "definition": "The energy of the slab with one adsorbate, less those of the relaxed clean slab and the free adsorbate, so that a negative one means binding. It has no zero-point, thermal or spin–orbit term.", "method": "Plane-wave PAW DFT, with a dipole correction and Gaussian smearing of 0.01 eV, extrapolated to none. r²SCAN+rVV10 relaxed the slabs at a cutoff of 570 eV with the Γ point. rev-vdW-DF2, RPBE-D3, HSE06-D3 and ωB97M-V are self-consistent single points on those structures, at 510 eV (570 for ωB97M-V). D3 is the dftd3 library's, with zero damping for RPBE and Becke–Johnson damping for HSE06. The free adsorbate is in a box, at Γ, relaxed from a conformer that the learned potential OrbMol chose. The DFT code's cutoffs are the middle of a smooth edge, and its single points have its search for lower electronic states. The slab's runs have no spin, and that with the adsorbate was tested for a magnetic state.", "slab": "The slab was cut from a glass that the learned potential PET-MAD-S 1.6 quenched from the melt, and that r²SCAN+rVV10 relaxed to zero stress. Its lower part is held, and the cut bonds there are capped with H or OH. That potential chose which silanols to condense, and annealed the top, and r²SCAN+rVV10 then chose among several forms. Its cell has 58 O, 29 Si and 8 H, and one adsorbate on one side, which is 0.69 per nm².", "search": "The learned potential PET-MAD with D3 and another learned potential proposed poses from 240 starts and 48 further moves. DFT took a few steps in 13 trials, and went on to relax 6. The search was for the whole molecule, and didn't look for its reactions, whose products may lie much lower. Starts were put in contact, so a barrier may lie between the gas and a structure here.", "known_errors": "Against 14 measured energies of small molecules on hydroxylated silica, r²SCAN+rVV10 failed our check. It missed them by 0.51 eV on average (95% of their mean), mostly binding too strongly, and changes between like cases by 0.30 eV (326%). The other methods' errors in the energies were 83% in rev-vdW-DF2, 78% in RPBE-D3, 101% in HSE06-D3 and 93% in ωB97M-V. All but one of those cases set a powder against the best site of a small patch of glass, which has deep hollows and strained Si. They leave out additions across a Si–O bond, by a rule made after the first results. On quartz, the one crystal, r²SCAN+rVV10's error was 5%. None of those adsorbates had Ga. In 76 adsorptions of molecules on silicon and, less often, its oxide and nitride, mostly weak ones, the mean differences from our values corrected to CCSD(T) were 8% (0.05 eV) for r²SCAN+rVV10, 10% for rev-vdW-DF2, 12% for ωB97M-V, 15% for RPBE-D3 and 17% for HSE06-D3. In 70 random cases, two searches that were at least as thorough as this one differed by over 0.05 eV in five (by up to 1.2 eV, or about 50%), and in a sixth only one of them found a minimum with the molecule whole. So a lower structure is missed in a few per cent or more. In 25 cases, 1.3 to 2 times the area moved the energy by 0.02 eV on average (1%), and 0.19 at most. In 27 cases on nine crystalline faces, a slab half as thick again moved it by 0.01 eV on average (1%) and 0.08 at most, but on rutile TiO₂(110) the thickness moved it by up to 0.3 eV (12%). ", "notes": ["This is one patch of 1.5 nm² of one glass, whose sites differ from each other and from other patches'. It has strained small rings, and hollows about 5 Å deep. Its two silanols are a vicinal pair, with no hydrogen bond. One top Si is strongly flattened, and may be unusually reactive.", "The energies here count from a higher, metastable form."], "adsorption_energy_eV": {"r²SCAN+rVV10": -0.75, "rev-vdW-DF2": -0.59, "RPBE-D3": -0.56, "HSE06-D3": -0.78, "ωB97M-V": -0.76}, "lower_product_from_another_start": {"about": "So in r²SCAN+rVV10 the whole adsorbate is at best metastable. The barrier to this wasn't calculated and may be high, and other products may lie lower.", "binding": "It is split into C2H6Ga (bonded to the surface's O) and CH3 (bonded to the surface's Si). Within the adsorbate 1 Ga–C bond opened. Within the slab 1 Si–O bond opened."}, "log10_of_the_desorption_rate_per_s": {"about": "Only an estimate, which takes the binding energy for the barrier. Its prefactor of 1e16 per second is assumed, and could be off by two or three powers of ten. Each 0.1 eV of error in the energy is about another, and r²SCAN+rVV10 mostly binds too strongly, so the true rate is probably higher, and may lie outside the range. A reaction may come first.", "150 °C": {"r²SCAN+rVV10": 7, "range_over_the_functionals": [7, 9]}, "300 °C": {"r²SCAN+rVV10": 9, "range_over_the_functionals": [9, 11]}}, "in_r²SCAN+rVV10": {"geometry": {"about": "A bond here is a distance within 0.4 Å of the sum of two covalent radii, or 0.3 Å with H, and a partial one within about 0.7 Å.", "binding": "Its Ga is near enough to the surface's O for a long or partial bond.", "bonds_to_the_surface": {"adsorbate Ga (which had bonds to 3 C) to surface O (which had bonds to 1 H and 1 Si)": {"ang": [2.29], "bond_index_ICOBI": [0.23]}}, "height_of_its_lowest_C_over_the_outermost_O_ang": -0.98, "its_most_changed_bonds_free_and_adsorbed_ang": {"Ga–C": [[1.96, 1.974], [1.96, 1.971], [1.96, 1.968]]}, "angles_free_and_adsorbed_deg": {"at its bonded Ga": [[119.9, 120.0, 120.1], [118.2, 119.5, 119.5]]}, "largest_move_in_the_slab_but_for_H_ang": {"Si": 0.06}, "shortest_distance_to_its_periodic_images_ang": 7.55}, "parts_of_the_energy_eV": {"straining_the_slab": 0.03, "straining_the_adsorbate": 0.07, "joining_the_two_in_those_shapes": -0.85}, "rVV10's_term_within_the_whole_eV": -0.33, "bader_charges_e": {"net_on_the_adsorbate's_atoms": -0.02, "at_its_closest_bonds_before_and_after": {"adsorbate Ga (which had bonds to 3 C)": [1.31, 1.37], "surface O (which had bonds to 1 H and 1 Si)": [-1.43, -1.44]}}, "dipole_of_the_free_adsorbate_debye": 0.0, "shift_of_the_vacuum_level_on_adsorption_eV": 0.18, "other_relaxed_structures": [{"binding": "Its Ga is near enough to the surface's O for a long or partial bond.", "closest_bonds": ["adsorbate Ga (which had bonds to 3 C) to surface O (which had bonds to 1 H and 1 Si), 2.39 Å"], "energy_from_the_same_zero_eV": -0.72}, {"binding": "Its Ga is bonded to 1 O of the surface.", "closest_bonds": ["adsorbate Ga (which had bonds to 3 C) to surface O (which had bonds to 2 Si), 2.26 Å"], "energy_from_the_same_zero_eV": -0.72}], "structure": {"about": "In Å, from the slab's nearest atom, with z along the outward normal.", "cell_ang": [[12.048, 0.0, 0.0], [-0.184, 12.041, 0.0], [0.0, 0.0, 31.0]], "adsorbate": ["Ga -2.04 -0.66 0.79", "C -2.48 1.24 1.10", "H -2.32 1.83 0.20", "H -1.88 1.68 1.91", "H -3.53 1.38 1.37", "C -2.75 -1.52 -0.83", "H -2.60 -0.92 -1.73", "H -3.83 -1.64 -0.71", "H -2.34 -2.52 -1.01", "C -1.43 -1.77 2.30", "H -1.33 -2.82 2.03", "H -0.47 -1.42 2.67", "H -2.14 -1.71 3.13"], "nearest_atoms_of_the_slab": ["O 0.00 0.00 0.00", "H -0.02 0.95 -0.13", "O -3.15 0.55 -3.94", "O -5.47 -1.95 -2.93", "O -0.98 -5.01 -0.61", "O -4.79 3.00 -0.74", "O -2.39 4.59 -0.74", "O -0.02 -3.61 -2.41", "Si -3.64 3.86 -1.58", "Si 0.29 -3.94 -0.85", "O -2.93 2.81 -2.59", "O -5.30 0.73 -1.91", "O 0.65 -2.42 -0.33", "O -0.79 1.29 -3.07", "Si -6.03 -0.41 -2.84", "Si -2.20 1.84 -3.65", "O -7.13 -1.32 0.29", "O 0.83 -0.68 -2.46", "Si 1.05 -0.92 -0.86", "Si -6.04 2.00 -1.19", "Si 0.49 0.44 -3.60"]}}, "orbital_levels_from_the_vacuum_eV": {"about": "A thin slab's edges differ from a thick crystal's, and may be those of either face. An empty level within 1.2 eV of the vacuum is left out.", "r²SCAN+rVV10": {"clean_slab_over_the_whole_zone": {"highest_filled": -8.0, "lowest_empty": -2.19}, "free_adsorbate": {"highest_filled": -6.41}, "with_the_adsorbate_on_the_mesh": {"highest_filled": -6.14, "lowest_empty": -2.38, "shares_of_those_on_the_adsorbate": [0.98, 0.05]}}, "HSE06": {"clean_slab_over_the_whole_zone": {"highest_filled": -8.93, "lowest_empty": -2.01}, "free_adsorbate": {"highest_filled": -7.02}, "with_the_adsorbate_on_the_mesh": {"highest_filled": -6.72, "lowest_empty": -2.17, "shares_of_those_on_the_adsorbate": [0.98, 0.06]}}}, "runs_below": "They are those on the slab with its adsorbate, and any that ran out of memory. The references' had like inputs, and are left out with their warnings. The first steps were stopped after six on purpose, which the DFT code can call a failure.", "run_times": ["relaxations with a learned potential, and not DFT (108 atoms): 41 s on one shared H100.", "search for poses with the learned potential PET-MAD-S 1.6.0 and D3 (108 atoms): 1,745 s on 16 vCPUs (AMD EPYC).", "r²SCAN+rVV10 first steps from several poses in the DFT code, 4 runs (108 atoms): 271 to 373 s each on 8 vCPUs (AMD EPYC, Intel Xeon).", "r²SCAN+rVV10 relaxation, 6 runs (108 atoms): 67 to 300 s each on 8 vCPUs (AMD EPYC, Intel Xeon).", "r²SCAN+rVV10 single point, 4 runs (108 atoms): 131 to 237 s each on 8 vCPUs (AMD EPYC).", "rev-vdW-DF2 and RPBE single points, 2 runs (108 atoms): 46 s each on 8 vCPUs (AMD EPYC).", "HSE06 single point, 2 runs (108 atoms): 12 to 17 s each on one H200.", "ωB97M-V single point, 2 runs (108 atoms): 19 to 20 s each on one H200."]}